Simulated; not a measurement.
{"formula": "RbCl", "space_group": "Fm-3m", "property": "the electronic and static permittivities, Born charges and optical vibrations at Γ", "method": {"name": "the dielectric response, starting from the crystal as relaxed in revPBE+D3", "program": "our DFT code", "run_in": "revPBE+D3", "as_run": ["Our DFT code calculated the response to a field and the vibrations at Γ by perturbation theory in revPBE+D3, for the relaxed crystal."], "by_quantity": ["birefringence: revPBE+D3, of the electrons alone, at long wavelengths; in size", "refractive index: revPBE+D3, of the electrons alone, at long wavelengths"], "in_general": "Perturbation theory gives the electronic permittivity and, except in most magnets, the Born charges. Where it can't take the ground state's functional, another stands in. Harmonic vibrations give the ions' part. Against measurements, r²SCAN's electronic permittivity was typically 5% off (HSE06's 2%), at worst 31% high or 66% low, and the top frequency 3%. Across 120 crystals, r²SCAN's static permittivity was typically 4% off below 20, and 21% above. Our DFT code gives the electrons' response and force constants. A repeat uses VASP. Our own scripts take slopes where runs give only forces or Berry phases, impose symmetry and sum rules, find the modes, and apply Gonze and Lee's formulas."}, "notes": ["Our DFT code calculated the response to a field and the vibrations at Γ by perturbation theory in revPBE+D3, for the relaxed crystal."], "values": {"electronic_permittivity": 2.26, "static_permittivity": 5.3, "refractive_index": 1.502, "birefringence": 0, "lowest_optical_vibration_at_Γ_in_cm⁻¹": 109, "highest_vibration_at_Γ_without_the_longitudinal_shift_in_cm⁻¹": 109, "highest_vibration_at_Γ_with_the_longitudinal_shift_in_cm⁻¹": 167}, "structure": {"cell": {"a": 6.666}, "sites": [["Rb", "4a", 0, 0, 0], ["Cl", "4b", 0.5, 0.5, 0.5]], "relaxed_in": "revPBE+D3", "starting_structure": "a measured one from the Crystallography Open Database"}, "notes_on_the_results": {"notes": ["Electronic permittivity ε∞, with the ions held: 2.26. Well below the gap and above the vibrations, the mean gives a refractive index of 1.502.", "Born charges in e, as means over directions: Rb +1.17, Cl −1.17.", "Static permittivity, with the ions free and the cell held: 5.32. The ions' part comes from the vibration at 109 cm⁻¹, whose kinetic energy is 71% Cl and 29% Rb.", "Optical vibrations at Γ, without the longitudinal shift, in cm⁻¹: 109* (×3). Those marked * are infrared-active. With the field that a long polar wave brings, the highest frequency in any direction is 167 cm⁻¹."]}, "run_times": {"this_calculation": ["Our DFT code, revPBE+D3 DFPT Γ-point phonons, permittivity and Born charges with their ground state (2 atoms, 5×5×5 k-mesh): 2 s on 4 vCPUs (Intel Xeon)."]}}